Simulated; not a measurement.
{"formula": "AgPd2F6", "space_group": "C2/m", "property": "band gap", "method": {"name": "HSE06, without phonons or spin–orbit coupling", "program": "dft", "known_error": "We have no test on such magnets, and in our tests on 44 magnetic insulators of 3d metals HSE06 missed the measured gap by 0.7 eV on average."}, "notes": ["The least direct gap is taken within one spin.", "Coordinates of k are in the reciprocal axes of the conventional cell.", "The remaining notes are on the crystal's structure and ground state.", "r²SCAN can choose the wrong magnetic order, or give one to a crystal that really has none."], "caution": "The crystal's structure or ground state is in some doubt; see the notes after the results.", "structure": {"cell": {"a": 6.607, "b": 10.882, "c": 4.787, "beta": 118.41}, "sites": [["Ag", "2a", 0, 0, 0], ["Pd", "4f", 0.25, 0.25, 0.5], ["F", "4h", 0, 0.1476, 0.5], ["F", "8j", 0.2367, 0.3644, 0.8054]], "relaxed_in": "r²SCAN", "starting_structure": "a calculated one from the Alexandria database"}, "values": {"band_gap_eV": 1.45, "gap_type": "between opposite spins", "valence_top_at": "Γ", "conduction_bottom_at": "zone-boundary point k = (0, 0, 0.5)", "least_direct_gap_eV": 1.66, "least_direct_gap_at": "zone-boundary point k = (0, 0, 0.5)", "sizes_of_the_largest_moments_within_atomic_spheres_μB": {"Ag": 0.58}}, "ground_state": {"method": "r²SCAN", "program": "dft", "energy_above_hull_meV_per_atom": 104, "band_gap_eV": 0.12, "magnetic_order": "ferromagnetic", "kind_of_order_is_decided_in_this_method": false}, "notes_on_the_results": {"notes": ["The valence top is in the majority spin, and the conduction bottom in the other.", "The remaining notes are on the crystal's structure and ground state.", "Another structure of this formula, one from Alexandria in space group P4_2/mnm, lies 62 meV per atom below the crystal.", "The magnetic order is undecided, since the lowest states are too close to rank with confidence.", "The gap depends on the order: in r²SCAN and on the same k-points, another state, with opposed spins and no net moment, has a gap that is 0.13 eV wider."]}, "run_times": {"this_property": ["HSE06 single point with band energies, 2 runs (9 atoms, 48 k-points, spin-polarised): 31 s (bands at 2 k-points) and 31 s (bands at 5 k-points) on 16 vCPUs (AMD EPYC)."]}}